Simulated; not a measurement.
{"fragment": "Mo(N(CH3)2)", "formula": "MoC2H6N", "face": "tetragonal MoSi₂(112)", "about": "Part of a network of reactions for the thermal atomic layer deposition of MoSi2 on itself. The slab was cut from the crystal at rev-vdW-DF2's lattice (a = 3.215, c = 7.867 Å), and is 8.3 Å thick, with its lowest 57% of atoms held and Si outermost. In rev-vdW-DF2 it had the lowest surface energy of 19 endings of 9 low-index faces that aren't polar, each in its smallest cell, at chemical potentials midway between those of the film's equilibria with its two neighbouring solids. In rev-vdW-DF2's tests of this slab with Cl, CO and an adatom, a finer k-mesh than the energies' moved an energy of adsorption by up to 0.02 eV (1.8%), a wider cell (where the site was the same) by 0.03 eV (2.3%), and more held layers by 0.09 eV (7.4%), where the percentages are of those energies' mean size. Its outer atoms shift off their symmetric places, in patterns that lie within 0.02 eV a cell of one another. The film is taken to be this form of the crystal, though it may grow in another, or be amorphous.", "method": "Plane-wave PAW DFT. rev-vdW-DF2 made the structures and vibrations, from starts that learned potentials proposed, and r²SCAN+rVV10, optB88-vdW and RPBE are single points on those structures. optB88-vdW is close kin to rev-vdW-DF2, so their agreement shows little, and RPBE has no dispersion, so it binds large fragments too weakly. A star marks what is adsorbed. Each fragment is alone in its cell on a clean face, where a film that grows is crowded and rough. Energies are electronic, with no zero-point energy unless they say so. The slab is Mo24Si60, with its lowest 48 atoms held, in a cell of 1.24 nm² by 25 Å, with a dipole correction. Its k-mesh is 2×2 shifted for structures and 3×3 for energies, which are extrapolated from a Gaussian smearing of 0.2 eV. Each energy had a search for lower electronic states. rev-vdW-DF2's also tested for a magnet, and the other methods have spin only where it found one. Free molecules and solids were relaxed in rev-vdW-DF2 too, in cells and meshes of their own, and each method has one cutoff for them and the slab. Atoms count as bonded within 1.22 times the sum of their covalent radii plus 0.1 Å, and hollows of different stacking aren't told apart. Wavenumbers are with the slab held still, so by the reduced mass the stretch of a bond to one of its atoms is too low, by up to about half where that atom is much the lighter.", "search": "The learned potential PET-MAD relaxed 112 starts, which were made by docking it at random sites. It then tried 64 changes to the lowest. Another learned potential relaxed 144 more starts. DFT relaxed 4 of the proposed structures.", "known_errors": ["Against 9 binding energies of H, O and small molecules on Ru, Rh and Ir, derived from measurements, the mean absolute error was 0.33 eV (29% of the mean size) in rev-vdW-DF2, 0.49 (43%) in r²SCAN+rVV10, 0.33 (29%) in optB88-vdW and 0.29 (25%) in RPBE. In rev-vdW-DF2, all of them were too strong. RPBE's error is mostly that of NH₃ and two alkanes, which it binds too weakly or not at all. In rev-vdW-DF2, 7 differences between them of over 0.2 eV (0.61 on average) were 25% off, and 100% had the right sign. So rev-vdW-DF2 missed our pass mark (0.2 eV and 25%, with differences under 50% off and 85% right in sign). Trends between faces are barely tested. No measured case had a halogen, a precursor or a large ligand, or was on Mo or a compound.", "In all 26 whole reactions that were checked against tabulated enthalpies (of metal halides, carbonyls and RuO₄), all four methods put the way from the gaseous precursor to the film too far uphill, by a mean 1.6 to 1.9 eV a molecule (47% to 57% of the mean size). Their spread doesn't show this error, and how it's shared among the steps is unknown.", "A random 75 early fragments were searched again, about three times as hard and from another seed. In rev-vdW-DF2 that found a state over 0.1 eV lower (3% of a mean formation energy) in 6 of them, by at most 0.8 eV. The larger ones among them had had about 50 to 65 starts on PET-MAD, where later ones have 112."], "formation_energy_eV": {"reaction": "Mo(solid) + 2 CH4(g) + NH3(g) → Mo(N(CH3)2)* + 2.5 H2(g)", "rev-vdW-DF2": 1.02, "r²SCAN+rVV10": 1.07, "optB88-vdW": 0.97, "RPBE": 1.87, "range": "0.90 eV, 73% of their mean size (0.10 eV without RPBE)", "signs": "agree"}, "in_rev-vdW-DF2": {"bonded": "Mo to 2 Mo and 5 Si; N to 1 Si", "bonds_to_the_slab_Å": {"Mo1–Si(s)": [2.48, 2.48, 2.48, 2.5, 2.51], "Mo1–Mo(s)": [3.17, 3.24], "N6–Si(s)": [1.85]}, "own_bonds_Å": {"Mo1–N6": 2.28, "C2–N6": 1.47, "N6–C7": 1.48}, "bader_charge_e": -0.47, "bader_charges_e": {"Mo1": 0.21, "C2": 0.3, "N6": -1.35, "C7": 0.3}, "work_function_eV": {"clean": 4.58, "with_it": 3.89}, "d_band_centre_of_the_bonded_atoms_when_clean_eV": -0.28, "largest_move_of_a_slab_atom_Å": 0.33, "poses_and_their_eV_above_it_on_the_structures_mesh": [["Mo to 2 Mo and 5 Si; N to 1 Si", 0.0], ["Mo to 2 Mo and 5 Si", 0.04]], "structure_Å": "Mo1 0.00 0.00 0.71; C2 1.88 -1.67 2.70; H3 2.67 -1.23 2.08; H4 2.23 -2.65 3.07; H5 1.69 -1.01 3.56; N6 0.65 -1.83 1.90; C7 -0.39 -2.49 2.70; H8 -1.29 -2.68 2.09; H9 -0.67 -1.86 3.57; H10 -0.03 -3.47 3.08; Si(s) 0.02 0.08 -1.77; Mo(s) -0.78 2.53 -1.16; Mo(s) 2.45 -0.73 -1.16; Si(s) -1.56 -1.54 -0.52; Si(s) 1.53 1.66 -0.33; Si(s) -2.24 0.86 0.09; Si(s) 0.84 -2.27 0.11"}, "run_times": ["a search for a fragment's poses with the learned potential PET-MAD (94 atoms): 685 s on 16 vCPUs (AMD EPYC).", "relaxations with a learned potential, and not DFT (94 atoms): 27 s on one shared H100.", "rev-vdW-DF2 relaxation of a slab, 5 runs (84 to 94 atoms): 23 to 321 s each on 16 vCPUs (AMD EPYC).", "rev-vdW-DF2 single point on a slab, with a search for lower electronic states, 4 runs (84 to 94 atoms): 16 to 382 s each on 16 vCPUs (AMD EPYC).", "r²SCAN+rVV10 single point on a slab, with a search for lower electronic states, 2 runs (84 to 94 atoms): 92 to 174 s each on 16 vCPUs (AMD EPYC).", "optB88-vdW single point on a slab, with a search for lower electronic states, 2 runs (84 to 94 atoms): 29 to 83 s each on 16 vCPUs (AMD EPYC).", "RPBE single point on a slab, with a search for lower electronic states, 2 runs (84 to 94 atoms): 41 to 46 s each on 16 vCPUs (AMD EPYC).", "rev-vdW-DF2 force constants of an adsorbate by finite differences in the DFT code, 2 runs (94 atoms): 494 to 608 s each on 16 vCPUs (AMD EPYC)."]}